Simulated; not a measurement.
{"subject": "a clean grain boundary", "material": "Ru (hcp)", "boundary": "(22-47)[1-100] symmetric tilt boundary", "method": "Plane-wave PAW DFT in our DFT code, at 0 K, without vibrations or spin–orbit coupling. The cell is a periodic bicrystal of 106 atoms, with two equivalent boundaries about 12 Å apart. r²SCAN relaxed its atoms (to 0.01 eV/Å, from a shaken start in place of the program's test for saddles) and its third vector, with the other two held at r²SCAN's bulk lattice. The boundary's energy is the bicrystal's excess over the perfect crystal, on the same k-points in the plane. The work of separation is the energy to part one boundary into two faces in the same repeat, so it has no plastic work and no larger reconstruction. The faces are as the cut leaves them, and may keep part of the boundary. r²SCAN relaxed the faces on a coarser mesh, and their energy is on the bicrystal's. The values in PBEsol and RPBE are single points on r²SCAN's structures, scaled evenly to each method's own bulk volume. The bicrystal's mesh has 54 k-points, a Gaussian smearing of 0.15 eV is extrapolated to none, and the smooth cutoff's middle is 450 eV in r²SCAN, 450 eV in PBEsol and 450 eV in RPBE. The search for lower electronic states was on for these energies.", "search": "Potentials only proposed the structures. 982 trials, many with annealing, varied the grains' slide and the boundary's number of atoms, in repeats of up to 2 coincidence cells. Most ran on the learned potential NEP89, and the learned potential PET-MAD ranked the best. The first two searches, which were independent, ended on the same energy. r²SCAN relaxed 5 candidates, and this is the lowest that ended soundly, or the simplest within 0.003 J/m² plus 0.7% of it. The cut is the weakest that the potential found among 97 flat and wavy ones, with the two weakest compared in r²SCAN.", "lab_check": "This sort missed its lab check, of clean boundaries in metals. The median of three of our higher-energy boundaries stood for a polycrystal. The energies were measured hot, and ours are at 0 K. Works of separation are unchecked.", "our_tests": "These are of samples from all our crystals. Of 62 boundaries searched again, about three times as long and from other seeds, 4 fell by 3 to 5% in energy and no other by over 1%. In 30, grains 1.7 times as thick changed the energy by 1.3% on average (at most 6.5%), and the excess volume by 0.03 Å (10% of its mean). Relaxing 13 again, with no symmetry and the program's own tolerances and test for saddles, left 12 within 0.5%, while one grain of the other transformed. On six, VASP's r²SCAN was within 3% of our DFT code's in the work of separation, and in the energy within 4%, or 0.003 J/m² for a twin of 0.02.", "geometry": {"relation": "The upper grain is the lower one turned by 180° about the boundary's normal.", "disorientation_deg": 84, "lower_grain's_directions": {"x": "[1-100]", "y": "[7 7 -14 -12]"}, "r²SCAN_lattice_constants_A": [2.704, 2.704, 4.262], "in_series": ["symmetric tilt about [1-100], at 84° (the tilt angle, which is 0° on (0001))"]}, "boundary_energy_J_m2": {"r²SCAN": 2.109, "PBEsol": 2.267, "RPBE": 1.931}, "work_of_separation_J_m2": {"r²SCAN": 4.92, "PBEsol": 5.27, "RPBE": 4.1}, "agreement": "The methods agree on the sign of the boundary's energy, and span 16% of r²SCAN's value. The methods agree on the sign of the work of separation, and span 24% of r²SCAN's value.", "r²SCAN_form": {"about": "A bond joins atoms within 3.24 Å. An atom is disturbed if its nearest shells, of twelve or more atoms, lie, as a root mean square, over a tenth of the shortest bond from their places in either grain. A hole's radius is the distance from its middle to the nearest nucleus. Counts are for one boundary.", "excess_volume_A3_per_A2": 0.32, "repeat_in_coincidence_cells": 1, "repeat's_area_A2": 59.7, "the_boundary's_plane_is": "a mirror", "disturbed_atoms_per_nm2": 31.8, "net_bonds_missing_per_nm2": 11.7, "bonds_cut_in_separation_per_nm2": 50.3, "shortest_distances_A": {"bicrystal": {"Ru–Ru": 2.28}, "bulk": {"Ru–Ru": 2.64}}, "roomiest_hole's_radius_A": {"bicrystal": 2.26, "bulk": 1.89}}, "r²SCAN_sites": {"about": "The 12 most disturbed of the boundary's unlike sites, and then the bulk's.", "columns": ["element", "height_over_the_boundary_A", "in_each_repeat", "bonds", "shortest_bond_A", "mean_bond_A", "voronoi_volume_A3", "bader_charge_e"], "rows": [["Ru", 0.0, 1, 9, 2.43, 2.53, 12.8, -0.04], ["Ru", 0.0, 1, 11, 2.58, 2.66, 13.9, -0.02], ["Ru", 0.0, 1, 12, 2.67, 2.77, 15.6, -0.03], ["Ru", 0.0, 1, 13, 2.57, 2.85, 16.1, 0.0], ["Ru", 0.0, 1, 15, 2.53, 2.93, 16.3, 0.02], ["Ru", 1.19, 2, 10, 2.38, 2.63, 14.1, -0.01], ["Ru", 1.14, 2, 10, 2.28, 2.6, 13.4, 0.0], ["Ru", 1.28, 2, 11, 2.55, 2.7, 14.6, -0.01], ["Ru", 1.87, 2, 11, 2.59, 2.68, 14.5, 0.0], ["Ru", 1.76, 2, 11, 2.58, 2.67, 14.3, 0.01], ["Ru", 1.43, 2, 12, 2.53, 2.73, 14.5, -0.02], ["Ru", 2.27, 2, 12, 2.43, 2.72, 13.7, 0.01], ["Ru", "bulk", null, 12, 2.64, 2.67, 13.5, 0.0]]}, "r²SCAN_other_forms": [{"repeat_in_coincidence_cells": 1, "boundary_energy_J_m2": 2.129, "excess_volume_A3_per_A2": 0.32}, {"repeat_in_coincidence_cells": 2, "boundary_energy_J_m2": 2.188, "excess_volume_A3_per_A2": 0.31}], "r²SCAN_structure": {"about": "The relaxed bicrystal, in Cartesian Å. One boundary lies at z = 12.31, and the other at about 0.", "cell": [[4.684, 0.0, 0.0], [-2.342, 12.737, 0.0], [0.0, 0.0, 24.627]], "atoms": ["Ru -2.09 11.38 0.00", "Ru -0.47 7.84 0.00", "Ru 2.74 4.56 0.00", "Ru 4.28 1.18 0.00", "Ru 0.33 10.27 0.00", "Ru 1.93 2.09 1.14", "Ru 0.41 5.50 1.19", "Ru 2.04 8.87 1.28", "Ru 0.39 12.36 1.43", "Ru -0.40 3.06 1.76", "Ru 2.77 6.46 1.87", "Ru -0.46 9.93 2.27", "Ru 0.36 0.60 2.40", "Ru 1.97 4.11 2.63", "Ru 0.38 7.51 2.79", "Ru 1.95 10.89 3.03", "Ru 2.77 1.63 3.44", "Ru -0.42 5.10 3.59", "Ru 2.73 8.49 3.79", "Ru -0.39 11.94 3.97", "Ru 0.40 2.64 4.24", "Ru 1.95 6.08 4.46", "Ru 0.40 9.52 4.68", "Ru 4.31 0.20 4.92", "Ru 2.73 3.65 5.16", "Ru -0.39 7.08 5.35", "Ru 2.73 10.51 5.56", "Ru 1.94 1.22 5.85", "Ru 0.40 4.66 6.05", "Ru 1.94 8.08 6.27", "Ru 0.40 11.51 6.46", "Ru -0.38 2.23 6.75", "Ru 2.74 5.65 6.97", "Ru -0.39 9.09 7.15", "Ru -1.97 12.54 7.39", "Ru 1.94 3.22 7.64", "Ru 0.39 6.66 7.85", "Ru 1.95 10.10 8.08", "Ru 2.73 0.79 8.34", "Ru -0.39 4.24 8.53", "Ru 2.76 7.64 8.72", "Ru -0.42 11.10 8.88", "Ru 0.39 1.84 9.28", "Ru 1.96 5.23 9.52", "Ru 0.37 8.62 9.68", "Ru 1.98 12.14 9.91", "Ru 2.80 2.81 10.04", "Ru -0.43 6.28 10.44", "Ru 2.75 9.67 10.55", "Ru 1.95 0.37 10.88", "Ru 0.30 3.86 11.04", "Ru 1.93 7.24 11.12", "Ru 0.41 10.65 11.17", "Ru 4.43 1.35 12.31", "Ru 2.81 4.90 12.31", "Ru -0.39 8.18 12.31", "Ru -1.93 11.56 12.31", "Ru 2.01 2.46 12.31", "Ru 0.41 10.65 13.45", "Ru 1.93 7.24 13.50", "Ru 0.30 3.86 13.59", "Ru 1.95 0.37 13.74", "Ru 2.75 9.67 14.07", "Ru -0.43 6.28 14.18", "Ru 2.80 2.81 14.58", "Ru 1.98 12.14 14.72", "Ru 0.37 8.62 14.95", "Ru 1.96 5.23 15.10", "Ru 0.39 1.84 15.35", "Ru -0.42 11.10 15.75", "Ru 2.76 7.64 15.91", "Ru -0.39 4.24 16.10", "Ru 2.73 0.79 16.28", "Ru 1.95 10.10 16.55", "Ru 0.39 6.66 16.77", "Ru 1.94 3.22 16.99", "Ru -1.97 12.54 17.23", "Ru -0.39 9.09 17.47", "Ru 2.74 5.65 17.66", "Ru -0.38 2.23 17.88", "Ru 0.40 11.51 18.16", "Ru 1.94 8.08 18.36", "Ru 0.40 4.66 18.58", "Ru 1.94 1.22 18.78", "Ru 2.73 10.51 19.06", "Ru -0.39 7.08 19.28", "Ru 2.73 3.65 19.47", "Ru 4.31 0.20 19.71", "Ru 0.40 9.52 19.95", "Ru 1.95 6.08 20.17", "Ru 0.40 2.64 20.39", "Ru -0.39 11.94 20.66", "Ru 2.73 8.49 20.84", "Ru -0.42 5.10 21.03", "Ru 2.77 1.63 21.19", "Ru 1.95 10.89 21.59", "Ru 0.38 7.51 21.84", "Ru 1.97 4.11 21.99", "Ru 0.36 0.60 22.22", "Ru -0.46 9.93 22.36", "Ru 2.77 6.46 22.76", "Ru -0.40 3.06 22.87", "Ru 0.39 12.36 23.20", "Ru 2.04 8.87 23.35", "Ru 0.41 5.50 23.44", "Ru 1.93 2.09 23.49"]}, "notes_on_the_results": {"doubts": ["In r²SCAN the cleaved cell is spin-polarised."]}, "run_times": ["search for the boundary's low forms, on the learned potential NEP89 (in LAMMPS) and the learned potential PET-MAD, 2 runs: 359 to 436 s each on 16 vCPUs (Intel Xeon).", "r²SCAN relaxation of the bulk, in our DFT code (2 atoms): 21 s on 16 vCPUs (AMD EPYC).", "r²SCAN relaxation of one form of the boundary, with single points of it and of the perfect crystal, in our DFT code, 3 runs (106 to 112 atoms): 612 to 804 s each on 16 vCPUs (AMD EPYC).", "r²SCAN relaxation of one form of the boundary, with single points of it and of the perfect crystal, in our DFT code, 2 runs (216 to 218 atoms): 506 to 764 s each on 32 vCPUs (AMD EPYC).", "r²SCAN single points of the bicrystal and the perfect crystal, in our DFT code, 3 runs (106 to 218 atoms): 852 to 2,020 s each on 32 vCPUs (AMD EPYC, Intel Xeon).", "search for the weakest cut, on the learned potential PET-MAD (106 atoms): 62 s on 16 vCPUs (Intel Xeon).", "r²SCAN relaxation and single point of the cleaved cell, in our DFT code, 2 runs (106 atoms): 9,807 to 11,328 s each on 32 vCPUs (AMD EPYC).", "PBEsol relaxation of the bulk, in our DFT code (2 atoms): 17 s on 16 vCPUs (AMD EPYC).", "PBEsol single points of the bicrystal and the perfect crystal, in our DFT code (106 atoms): 2,379 s on 16 vCPUs (AMD EPYC).", "PBEsol single point of the cleaved cell, in our DFT code (106 atoms): 611 s on 32 vCPUs (AMD EPYC).", "RPBE relaxation of the bulk, in our DFT code (2 atoms): 17 s on 16 vCPUs (AMD EPYC).", "RPBE single points of the bicrystal and the perfect crystal, in our DFT code (106 atoms): 1,633 s on 16 vCPUs (Intel Xeon).", "RPBE single point of the cleaved cell, in our DFT code (106 atoms): 700 s on 32 vCPUs (Intel Xeon)."]}